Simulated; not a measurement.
{"formula": "LiMnSb", "space_group": "P4/nmm", "property": "altermagnetism and spin splitting", "method": {"name": "r²SCAN", "program": "dft", "known_error": "Its classing of a given order agreed with a second analysis for all 137 antiferromagnets in our tests, so it is as sure as the calculated order and structure."}, "notes": ["In the calculated order, spins are opposed in all of the Mn–Mn pairs at 3.20 Å and in none at 4.52 Å. The real crystal's pattern can be another.", "The values leave out spin–orbit coupling.", "The remaining notes are on the crystal's structure and ground state.", "r²SCAN can choose the wrong magnetic order, or give one to a crystal that really has none."], "caution": "The crystal's structure or ground state is in some doubt; see the notes after the results.", "values": {"is_altermagnet": false, "largest_spin_moment_within_a_sphere_μB": 4.24}, "structure": {"origin_choice": 2, "cell": {"a": 4.522, "c": 6.615}, "sites": [["Li", "2a", 0.75, 0.25, 0], ["Mn", "2b", 0.75, 0.25, 0.5], ["Sb", "2c", 0.25, 0.25, 0.2597]], "relaxed_in": "r²SCAN", "starting_structure": "a calculated one from the Materials Project"}, "ground_state": {"method": "r²SCAN", "program": "dft", "energy_above_hull_meV_per_atom": 20, "magnetic_order": "antiferromagnetic"}, "notes_on_the_results": {"notes": ["It isn't an altermagnet, since a translation takes one spin's atoms to the other's, which makes the two spins' bands the same at every k-point. None of the orders that were searched is one.", "The remaining notes are on the crystal's structure and ground state.", "The crystal lies 20 meV per atom above another structure of this formula, one from our own calculations in space group P4/nmm too but with its atoms arranged differently.", "Without a U, the gap in r²SCAN of a compound with moments on an open d shell can be several times too narrow."]}}